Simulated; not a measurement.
{"formula": "LiBaGdS3", "space_group": "Cmcm", "property": "magnetic ordering temperature, exchange couplings and magnons", "method": {"name": "r²SCAN fit to collinear orders' energies, with a classical Monte Carlo", "program": "The DFT code and UppASD 6.0.2", "known_error": "Our tests had too few crystals with such spins to give its error."}, "notes": ["The couplings are from the energies of collinear orders, with the relaxed crystal held. 11 runs were made, in cells of up to 48 atoms. The k-meshes have 12 to 20 points.", "The Curie–Weiss temperature is much rougher than an ordering temperature, and can have the wrong sign where couplings compete.", "A coupling's neighbours are the number of such pairs that an atom of its first site has, on average.", "With the same couplings, quantum spins S would have mean-field and Curie–Weiss temperatures (S + 1)/S times as large as these classical ones.", "The model leaves out the spins' dipolar energy, which matters where they order at a few kelvin.", "The remaining notes are on the crystal's structure and ground state.", "The gap in r²SCAN is typically 20 to 30% too narrow, by our tests.", "r²SCAN can choose the wrong magnetic order, or give one to a crystal that really has none."], "caution": "Some of these results are doubtful; see the notes after them.", "values": {"neel_temperature_K": 2.7, "mean_field_temperature_K": 6.5, "curie_weiss_temperature_K": -6.5, "model_keeps_the_order": true, "magnon_bandwidth_meV": 0.48, "fastest_magnon_speed_km_per_s": 0.24, "mean_spins_with_what_they_induce_μB": {"Gd": 7.0}, "chief_couplings": [{"pair": "Gd–Gd", "distance_Å": 4.12, "neighbours": 2, "spins": "opposed", "J_meV": -0.55}, {"pair": "Gd–Gd", "distance_Å": 5.2, "neighbours": 2, "spins": "opposed", "J_meV": -0.29}]}, "structure": {"cell": {"a": 4.123, "b": 13.523, "c": 10.394}, "sites": [["Li", "4c", 0, 0.4711, 0.25], ["Ba", "4c", 0, 0.7452, 0.25], ["Gd", "4a", 0, 0, 0], ["S", "4c", 0, 0.0669, 0.25], ["S", "8f", 0, 0.3693, 0.0632]], "relaxed_in": "r²SCAN", "starting_structure": "a calculated one from the Open Quantum Materials Database"}, "ground_state": {"method": "r²SCAN", "program": "dft", "energy_above_hull_meV_per_atom": 0, "magnetic_order": "antiferromagnetic"}, "notes_on_the_results": {"notes": ["They are fitted to E = −Σ J e·e over pairs of unit vectors, so a positive J favours parallel spins. There are 4 couplings, out to 7.1 Å, which take in those of longer bonds. Of the couplings, 2 are too small to tell from none, and taken as none. The model lacks a coupling between spins two steps apart along a row of neighbours, at 8.2 Å, which no order in a merely doubled cell can show. The fit misses the energies by 0.02 meV per spin, where those energies span 1.7 meV per spin.", "All of one atom's couplings add up to: Gd +1.69 meV. In such a sum each counts as positive where it favours this order. In the model, parallel spins lie 1.7 meV per spin above this order, with the structure held.", "In the model this order is stable against every small turn, so no spiral, canting or other order lies lower. But the coupling that the model lacks, two steps along a row, can turn such an order into a spiral, and usually lowers the ordering temperature. So a spiral isn't ruled out for the crystal.", "In one direction its order has next to no stiffness, since its layers or chains are hardly coupled or since couplings cancel, and a lone layer or chain of such spins never quite orders. So the Monte Carlo's figure is only an estimate: the temperature at which the order spreads across the finite sample that was simulated, or across one of its layers. Whether and where the real crystal orders would depend on its anisotropy and on quantum fluctuations, which are left out.", "The magnons are from linear spin-wave theory without anisotropy. The long waves' speed in the slowest direction couldn't be settled.", "The remaining notes are on the crystal's structure and ground state.", "The crystal's relaxation began in space group Pnma with 24 atoms in the primitive cell, and ended within 0.03 Å of the higher symmetry of space group Cmcm."]}, "run_times": {"this_property": ["r²SCAN single point, 8 runs (spin-polarised): from 12 s to 30 s (both of those: 48 atoms, 12 k-points) on 16 vCPUs, summing to 3.0 min.", "r²SCAN single point, 3 runs (24 atoms, 20 k-points, spin-polarised): 52 to 65 s each on 4 vCPUs (Intel Xeon), summing to 2.9 min.", "UppASD, classical Heisenberg Monte Carlo temperature scan with the model's ground state and spin waves (8 spins and 16 couplings per cell, supercells of some thousands of spins): 30 s on 16 vCPUs (Intel Xeon).", "Together these used 67 vCPU-minutes."]}}